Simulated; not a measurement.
{"what": "The passage of one V atom through monolayer h-BN with a single B vacancy.", "series": ["Metals through monolayer h-BN with a single B vacancy (the metal changes)", "V through openings in monolayer h-BN (the opening changes)"], "method": "Plane-wave PAW DFT in our DFT code, with a smooth cutoff about 510 eV, Gaussian smearing of 0.01 eV, a dipole correction and a search for lower electronic states at each minimum and top. Structures, and every value that names no other method, are from r²SCAN+rVV10 on Γ alone, at its own lattice constant. The values of HSE06+rVV10, rev-vdW-DF2, RPBE are single points at those structures, and not their own minima or saddles. HSE06's rVV10 has our DFT code's own fitted damping. RPBE has no dispersion. The periodic cell is neutral, with one guest, and the sheet free-standing, with no substrate, metal film or field. Energies are static, with no zero-point or thermal terms, and with collinear spin and no spin–orbit coupling.", "search": "The learned potential PET-MAD-S 1.6 proposed the structures: it dropped the atom on up to ten spots of each face (or of one, where they're alike) and put it at 16 random places in the sheet, all within 2.3 Å of the defect's middle, and relaxed 9 ways through, of which 1 had its minima relaxed in DFT. The minima and tops given here were then relaxed in r²SCAN+rVV10, with every atom free and the cell fixed, the tops by a climbing elastic band. The atom was also dropped into the widest channel in r²SCAN+rVV10 itself. The path is the lowest over all those hops, which may be joined through copies by symmetry. Hops that looked far lower than the highest weren't climbed. No path was tried on which the atom stays behind in place of one of the sheet's, so a lower route may exist.", "lab_check": "The barriers are unchecked, as we found no measured one for a metal's passage through a known opening. Against related measurements, mostly on supported sheets or bulk crystals, r²SCAN+rVV10 missed two of our marks. Taking a top under the free atom's energy plus 0.3 eV as passable, it gave 4 of 5 reported outcomes (3 of them inferred with DFT's help), but not the only one that was blocked, Au at bilayer silica. For K on graphene it gave a binding 46% (0.46 eV) stronger, and a height just over 7% lower, than those on graphite, against marks of 25% and 7%. It met our marks on 6 bond lengths in graphene's holes (1.2% off on average; 4 are EXAFS fits of N-doped carbon powders) and on adatoms' sites and magnetism (5 of 6 right, but not Co's site).", "known_errors": "The search can miss a lower path or minimum. A second one, with other random starts and twice the effort, moved 5 of 58 random cases' barriers by over 0.1 eV: one down by 0.4 eV (53%), and four up by 8 to 14%. Another learned potential led DFT to a barrier over 0.1 eV lower in 2 of 27 (by 4 to 5%), and to such a deeper minimum in 1 of 28 (by 7% of its binding). Cells about twice as large moved 10 barriers by 0.05 eV on average (1.5% of their mean, but 45% of the smallest), and their binding energies by up to 7%, though the cases that depend most on the k-mesh weren't among them. In 4 cases VASP, on the same structures, differed by up to 0.02 eV in the barrier (at most 8%) and up to 0.13 eV in the binding energy (29% of that one).", "definitions": "A minimum counts if the guest has pulled none of the sheet's atoms from its place and lies within 3.1 Å of the defect's axis, or else only where no other was found. A landing is the lowest such one that an atom dropped from that side relaxed into, which can lie within the sheet, or at which the proposed paths stopped at over 0.5 Å from the middle on that side, if the way from there has the same top. A barrier is the path's top over that landing, so it leaves out the energy to get away again afterwards. The binding energy is the free atom's and the empty sheet's, less that of the deepest minimum that counts, which needn't lie on the path. A height is over the sheet's middle plane, as that lies about the atom. The solid metal is bcc V.", "empty_sheet": {"cell": "N36B35", "unstrained_lattice_constant_A": 2.499, "faces_are_alike": true, "widest_straight_channel_radius_to_the_nuclei_A": 1.56, "buckling_A": 0.51, "cell_moment_muB": {"r²SCAN+rVV10": 1.0, "HSE06+rVV10": 1.0, "rev-vdW-DF2": 1.0, "RPBE": 1.0}, "highest_filled_and_lowest_empty_level_from_the_upper_vacuum_eV": {"r²SCAN+rVV10": [-6.07, -4.8], "HSE06+rVV10": [-6.62, -4.47]}, "about": "This is the lowest form that was found from starts near the plain cut. One whose atoms have hopped to other sites could be lower.", "largest_move_as_the_opening_relaxed_A": 0.3}, "free_atom_moment_muB": {"r²SCAN+rVV10": 5.0, "HSE06+rVV10": 5.0, "rev-vdW-DF2": 5.0, "RPBE": 5.0}, "outcome": "In r²SCAN+rVV10 the opening holds the atom 9.8 eV more tightly than the perfect sheet does, so getting away costs more than passing.", "energies": {"barrier_from_above_eV": {"r²SCAN+rVV10": 1.22, "HSE06+rVV10": 1.2, "rev-vdW-DF2": 1.18, "RPBE": 1.25}, "binding_energy_eV": {"r²SCAN+rVV10": 10.45, "HSE06+rVV10": 10.46, "rev-vdW-DF2": 10.75, "RPBE": 10.01}, "top_over_the_free_atom_eV": {"r²SCAN+rVV10": -9.23, "HSE06+rVV10": -9.26, "rev-vdW-DF2": -9.56, "RPBE": -8.76}, "deepest_minimum_over_the_solid_metal_eV": {"r²SCAN+rVV10": -5.54}, "top_over_the_solid_metal_eV": {"r²SCAN+rVV10": -4.32}, "deepest_minimum_over_an_adatom_on_the_perfect_sheet_eV": {"r²SCAN+rVV10": -9.79, "HSE06+rVV10": -9.91, "rev-vdW-DF2": -9.98, "RPBE": -9.73}, "top_over_an_adatom_on_the_perfect_sheet_eV": {"r²SCAN+rVV10": -8.56, "HSE06+rVV10": -8.71, "rev-vdW-DF2": -8.79, "RPBE": -8.48}}, "agreement": {"barrier_from_above": "The 4 functionals span 0.07 eV (6% of r²SCAN+rVV10's value), and agree on the sign.", "binding_energy": "The 4 functionals span 0.74 eV (7% of r²SCAN+rVV10's value), and agree on the sign.", "top_over_the_free_atom": "The 4 functionals span 0.80 eV (9% of r²SCAN+rVV10's value), and agree on the sign."}, "rates": {"about": "log₁₀ of the passages a second of an atom at the upper landing, by Arrhenius's law with an assumed, and not calculated, attempt frequency of 10¹³ per second. It leaves out getting away on the far side, and the atom's leaving by easier ways.", "at_100_C": {"r²SCAN+rVV10": -3.5, "HSE06+rVV10": -3.2, "rev-vdW-DF2": -2.9, "RPBE": -3.9, "spread_in_decades": 0.9}, "at_400_C": {"r²SCAN+rVV10": 3.9, "HSE06+rVV10": 4.0, "rev-vdW-DF2": 4.2, "RPBE": 3.6, "spread_in_decades": 0.5}}, "landing_from_above": {"height_A": 1.14, "nearest_neighbours_A": {"N": [1.84, 1.84, 1.84]}, "guest_hirshfeld_moment_muB": 1.89, "guest_bader_charge_e": 1.52, "largest_move_of_a_sheet_atom_A": 0.9, "cell_moment_muB": {"r²SCAN+rVV10": 2.0, "HSE06+rVV10": 2.0, "rev-vdW-DF2": 2.0, "RPBE": 2.0}, "highest_filled_and_lowest_empty_level_from_the_upper_vacuum_eV": {"r²SCAN+rVV10": [-4.15, -3.25], "HSE06+rVV10": [-5.21, -2.37]}}, "top_of_the_path": {"height_A": -0.06, "nearest_neighbours_A": {"N": [1.79, 1.81, 1.81], "B": [2.52, 2.53]}, "guest_hirshfeld_moment_muB": 1.78, "guest_bader_charge_e": 1.58, "largest_move_of_a_sheet_atom_A": 0.74, "cell_moment_muB": {"r²SCAN+rVV10": 2.0, "HSE06+rVV10": 2.0, "rev-vdW-DF2": 2.0, "RPBE": 2.0}, "highest_filled_and_lowest_empty_level_from_the_upper_vacuum_eV": {"r²SCAN+rVV10": [-4.04, -2.7], "HSE06+rVV10": [-5.21, -2.11]}, "energy_of_bending_the_sheet_alone_eV": 0.84}, "path": {"about": "From above to below, in r²SCAN+rVV10. Energies count from the landing from above, and the images' include the smearing's entropy.", "steps": [{"minimum_eV": 0.0, "height_A": 1.14, "nearest_neighbours_A": {"N": [1.84, 1.84, 1.84]}}, {"hop": "climbed", "top_eV": 1.22, "images_height_A": [1.14, 1.01, -0.06, -1.03, -1.14], "images_eV": [0.0, 0.21, 1.22, 0.17, 0.0], "images_cell_moment_muB": [2.0, 2.0, 2.0, 2.0, 2.0]}, {"minimum_eV": 0.0, "height_A": -1.14, "nearest_neighbours_A": {"N": [1.84, 1.84, 1.84]}}], "crosses_this_far_from_the_axis_A": 0.1, "higher_paths_tops_eV": [1.29]}, "structures": {"about": "Cartesian positions in Å, from r²SCAN+rVV10, of the guest and of 24 of the sheet's atoms about its way.", "cell": [[14.996, 0.0, 0.0], [-7.498, 12.987, 0.0], [0.0, 0.0, 14.0]], "empty": ["N 1.34 -0.78 0.00", "B -1.26 2.16 0.10", "N 0.02 1.59 0.26", "N -1.25 3.62 0.09", "B 1.22 -2.18 0.00", "N 2.50 -2.89 0.01", "B 2.50 0.03 0.00", "N 3.75 -0.72 -0.01", "B 1.28 2.18 0.10", "N 2.52 1.46 0.01", "B 0.00 4.34 0.08", "N 1.26 3.63 0.08", "B 3.74 -2.16 0.00", "B 3.76 2.18 0.00", "N -3.76 -0.73 -0.09", "B -3.75 -2.17 -0.08", "N -2.51 -2.91 -0.08", "B -2.50 0.01 -0.10", "N -1.37 -0.81 -0.26", "B -3.75 2.16 0.00", "N -2.50 1.44 0.00", "B 0.00 -4.35 0.00", "B -1.25 -2.20 -0.10", "N -0.01 -2.91 -0.02"], "landing_from_above": ["V -0.01 0.01 1.55", "N 1.42 -0.82 0.74", "B -1.27 2.22 0.34", "N -0.01 1.61 0.64", "N -1.26 3.63 0.05", "B 1.29 -2.20 0.37", "N 2.52 -2.91 0.07", "B 2.56 -0.02 0.37", "N 3.78 -0.73 0.07", "B 1.26 2.20 0.32", "N 2.50 1.44 0.30", "B 0.00 4.34 -0.01", "N 1.26 3.62 0.05", "B 3.76 -2.17 0.00", "B 3.75 2.16 0.08", "N -3.78 -0.72 0.06", "B -3.76 -2.17 -0.01", "N -2.51 -2.90 0.05", "B -2.55 -0.01 0.34", "N -1.40 -0.80 0.64", "B -3.75 2.17 0.08", "N -2.51 1.45 0.30", "B 0.00 -4.32 0.08", "B -1.28 -2.19 0.33", "N 0.01 -2.89 0.30"], "top_of_the_path": ["V 0.01 0.11 -0.18", "N 1.48 -0.78 -0.73", "B -1.27 2.22 0.39", "N 0.00 1.63 0.77", "N -1.27 3.65 0.27", "B 1.31 -2.19 -0.55", "N 2.53 -2.92 -0.29", "B 2.58 -0.02 -0.23", "N 3.80 -0.73 -0.07", "B 1.27 2.22 0.39", "N 2.48 1.42 0.11", "B 0.00 4.35 0.25", "N 1.27 3.65 0.26", "B 3.77 -2.18 -0.13", "B 3.74 2.16 0.12", "N -3.80 -0.73 -0.05", "B -3.77 -2.18 -0.13", "N -2.54 -2.92 -0.29", "B -2.58 -0.01 -0.21", "N -1.48 -0.78 -0.69", "B -3.74 2.16 0.13", "N -2.48 1.42 0.13", "B 0.00 -4.32 -0.33", "B -1.31 -2.19 -0.53", "N 0.00 -2.87 -0.53"]}, "run_times": ["relaxation with r²SCAN+rVV10 in our DFT code (2 atoms): 4 s on 8 vCPUs (AMD EPYC).", "starting structures, relaxed by the learned potential PET-MAD-S 1.6 (71 atoms): 75 s on 4 vCPUs (AMD EPYC).", "r²SCAN+rVV10 relaxations in our DFT code, with searches for lower electronic states, 17 runs (71 to 72 atoms): 71 to 225 s each on 16 vCPUs (AMD EPYC).", "a search for resting places and paths, by the learned potential PET-MAD-S 1.6 (72 atoms): 699 s on 8 vCPUs (AMD EPYC).", "r²SCAN+rVV10 climbing elastic band in our DFT code, with a search for lower electronic states at its top, 2 runs (72 atoms): 733 to 1,043 s each on 16 vCPUs (AMD EPYC).", "single points in our DFT code, with searches for lower electronic states, by r²SCAN+rVV10, rev-vdW-DF2, RPBE, 4 runs (1 to 72 atoms): 156 to 386 s each on 16 vCPUs (AMD EPYC).", "HSE06+rVV10 single point in our DFT code, started from r²SCAN+rVV10's, with searches for lower electronic states, 4 runs (1 to 72 atoms): 22 to 49 s each on one H200.", "single points in our DFT code, with searches for lower electronic states, by r²SCAN+rVV10 (71 atoms): 101 s on 16 vCPUs (Intel Xeon).", "r²SCAN+rVV10 relaxation of the solid metal in our DFT code (1 atoms): 11 s on 8 vCPUs (AMD EPYC)."]}